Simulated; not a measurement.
{"fragment": "AlH(CH3)", "formula": "AlCH4", "covered_by": "Cl*, 14 in the cell, or 9.6 a nm²", "face": "θ-CuAl₂(001)", "about": "Part of a network of reactions for the thermal atomic layer deposition of CuAl2 on itself. The slab was cut from the crystal at rev-vdW-DF2's lattice (a = 6.044, c = 4.870 Å), and is 7.1 Å thick, with its lowest 55% of atoms held and Al outermost. In rev-vdW-DF2 it had the lowest surface energy of 29 endings of 9 low-index faces that aren't polar, each in its smallest cell, at chemical potentials midway between those of the film's equilibria with its two neighbouring solids. In rev-vdW-DF2's tests of this slab with Cl, CO and an adatom, a finer k-mesh than the energies' moved an energy of adsorption by up to 0.07 eV (5.8%), a wider cell (where the site was the same) by 0.02 eV (1.8%), and more held layers by 0.10 eV (8.0%), where the percentages are of those energies' mean size. The film is taken to be this form of the crystal, though it may grow in another, or be amorphous.", "method": "Plane-wave PAW DFT in our DFT code. rev-vdW-DF2 made the structures and vibrations, from starts that learned potentials proposed, and r²SCAN+rVV10, optB88-vdW and RPBE are single points on those structures. optB88-vdW is close kin to rev-vdW-DF2, so their agreement shows little. RPBE has no dispersion, so it binds large fragments too weakly, to the slab and to each other. A star marks what is adsorbed. Energies are electronic, with no zero-point energy unless they say so. PET-MAD ran with D3 dispersion. The slab is Al64Cu24, with its lowest 48 atoms held, in a cell of 1.46 nm² by 25 Å, with a dipole correction. Its k-mesh is 3×3 for structures and 3×3 for energies, which are extrapolated from a Gaussian smearing of 0.2 eV. Each energy had a search for lower electronic states. rev-vdW-DF2's also tested for a magnet, and the other methods have spin only where it found one. In a bond or a structure the slab's atoms are marked (s) and the layer's (l), and z is from the slab's highest atom under the layer alone. Atoms count as bonded within 1.22 times the sum of their covalent radii plus 0.1 Å, and hollows of different stacking aren't told apart. Wavenumbers are with the slab held still, so by the reduced mass the stretch of a bond to one of its atoms is too low, by up to about half where that atom is much the lighter. The layer is held still too, so the stretch of a heavy atom's bond to one of its light atoms can be several times too low. The layer's copies are spectators, and whatever the equation names is added to them. Every structure has that same count, which stay whole on the slab but are arranged anew, and its energy is taken against the layer alone, as its own search arranged it, which needn't be the lowest way. What is added can squeeze the spectators into the rest of a small cell, which can cost more than on a wide face at this coverage. Only a metal atom that is added, bare or in a complex, may bond to spectators, and not if one of its ligands is their like. Any other bond to one counts as another species, and so as another step. Whether such a layer would form, or last at a process's temperature, isn't tested here.", "the_layer_alone_in_rev-vdW-DF2": {"copies_by_their_bonds": {"Cl to 2 Al": 8, "Cl to 1 Al": 5, "Cl to 3 Al": 1}, "it_rebuilds_the_face": "It moves atoms of the slab by up to about 1.7 Å."}, "known_errors": ["Against 9 binding energies of H, O and small molecules on Ru, Rh and Ir, derived from measurements, the mean absolute error was 0.33 eV (29% of the mean size) in rev-vdW-DF2, 0.49 (43%) in r²SCAN+rVV10, 0.33 (29%) in optB88-vdW and 0.29 (25%) in RPBE. In rev-vdW-DF2, all of them were too strong. RPBE's error is mostly that of NH₃ and two alkanes, which it binds too weakly or not at all. In rev-vdW-DF2, 7 differences between them of over 0.2 eV (0.61 on average) were 25% off, and 100% had the right sign. So rev-vdW-DF2 missed our pass mark (0.2 eV and 25%, with differences under 50% off and 85% right in sign). Trends between faces are barely tested. No measured case had a halogen, a precursor or a large ligand, or was on Mo or a compound.", "In all 26 whole reactions that were checked against tabulated enthalpies (of metal halides, carbonyls and RuO₄), all four methods put the way from the gaseous precursor to the film too far uphill, by a mean 1.6 to 1.9 eV a molecule (47% to 57% of the mean size). Their spread doesn't show this error, and how it's shared among the steps is unknown.", "That check is of clean faces. Among spectators only two values were checked, water's binding among O on Ru and CO's barrier to burning among O on Rh (with 0.44 of a layer, against the measured 0.5), and the mean absolute error was 0.18 eV (20% of the mean size) in rev-vdW-DF2, 0.33 (37%) in r²SCAN+rVV10, 0.18 (21%) in optB88-vdW and 0.27 (30%) in RPBE. These are too few for a pass.", "A lower arrangement may exist. A fragment that is no step's reactant has seldom had such a start.", "Of 161 random states and tops on covered faces, a search twice as long from another seed found one lower by over 0.1 eV for 29 (18%), by 1.12 eV at most, and only a higher one for 25. It found one for 1 of the 2 that had none.", "In 14 random cases with no spin in the narrower cells, VASP's r²SCAN+rVV10 gave the saddles' heights over their two ends within 0.008 eV of this program's on average (1.0% of their mean size), and 0.04 eV at worst."], "search": "The learned potential PET-MAD relaxed 120 starts, and then 144 changes to the lowest. Some were set aside, as one of the slab's atoms left its site (39 starts); a spectator rose out of contact with the slab (13 starts); it broke up (4 starts). Another learned potential relaxed the lowest again. DFT relaxed 5 of the proposed structures.", "reaction": "Al(solid) + CH4(g) → AlH(CH3)*", "its_energy_eV": {"covered": {"rev-vdW-DF2": -0.51, "r²SCAN+rVV10": -0.51, "optB88-vdW": -0.86, "RPBE": -0.1, "range": "0.76 eV, 154% of their mean size (0.35 eV without RPBE)", "signs": "agree"}, "clean": {"rev-vdW-DF2": 0.0, "r²SCAN+rVV10": 0.04, "optB88-vdW": -0.22, "RPBE": 0.23}}, "rise_from_the_clean_face_eV": {"rev-vdW-DF2": -0.5, "r²SCAN+rVV10": -0.55, "optB88-vdW": -0.64, "RPBE": -0.33, "range": "0.31 eV, 61% of their mean size (0.14 eV without RPBE)", "signs": "agree"}, "in_rev-vdW-DF2": {"bonded": "H to 1 Al; Al to a spectator's Cl (×2)", "bonded_on_the_clean_face": "Al to 3 Al; H to 1 Al", "bonds_to_the_slab_Å": {"H6–Al(s)": [1.74]}, "own_bonds_Å": {"Al1–C2": 1.93, "C2–H3": 1.1, "C2–H4": 1.1, "C2–H5": 1.1, "Al1–H6": 1.65}, "bader_charge_e": "not given, as its basins were doubtful", "work_function_eV": {"the_layer_alone": 5.3, "with_it": 5.07}, "wavenumbers_cm-1": "70 100 113 194 233 290 575 660 666 685 900 1182 1395 1400 1816 2946 3024 3034", "to_the_nearest_spectators_Å": ["Al1–Cl(l) 2.23", "Al1–Cl(l) 2.27", "Al1–Cl(l) 3.44"], "structure_Å": "Al1 0.00 0.00 1.90; C2 0.46 -0.59 3.69; H3 -0.18 -0.11 4.44; H4 1.51 -0.35 3.91; H5 0.33 -1.68 3.77; H6 0.47 -0.83 0.56; Al(s) 0.16 -0.89 -1.15; Cl(l) 0.53 2.10 1.39; Cl(l) -2.24 -0.07 1.51; Cl(l) 3.29 -0.68 1.16"}, "notes": ["AlH(CH3)* is bound differently on the clean face (Al to 3 Al; H to 1 Al), so the two faces' values are of unlike states."], "doubts": ["Some of these results are doubtful; see the notes after them."], "notes_on_the_results": {"doubts": ["AlH(CH3)*, with the layer, moves an atom of the slab by about 2.25 Å, so it doesn't simply lie on the face as that was cut.", "In rev-vdW-DF2 1 of 5 starts of AlH(CH3)* didn't stay as they were. The lowest of those became Al(CH3)* + H*, 1.04 eV above the given state, which may be short-lived."]}, "run_times": ["a search for a fragment's layers with the learned potential PET-MAD (108 atoms): 1,717 s on 16 vCPUs (AMD EPYC).", "anneals by molecular dynamics, and relaxations with a learned potential, and not DFT (102 atoms): 121 s on one shared H100.", "relaxations with a learned potential, and not DFT, 2 runs (102 to 108 atoms): 2 to 3 s each on one shared H100.", "rev-vdW-DF2 relaxation of a slab in our DFT code, 10 runs (102 to 108 atoms): 93 to 615 s each on 16 vCPUs (AMD EPYC, Intel Xeon).", "rev-vdW-DF2 single point on a slab in our DFT code, with a search for lower electronic states, 5 runs (102 to 108 atoms): 52 to 2,477 s each on 16 vCPUs (AMD EPYC, Intel Xeon).", "a search for a fragment's poses with the learned potential PET-MAD (94 atoms): 311 s on 16 vCPUs (AMD EPYC).", "a search for a fragment's poses among spectators with the learned potential PET-MAD (108 atoms): 2,308 s on 16 vCPUs (Intel Xeon).", "r²SCAN+rVV10 single point on a slab in our DFT code, with a search for lower electronic states, 2 runs (102 to 108 atoms): 181 to 184 s each on 16 vCPUs (AMD EPYC, Intel Xeon).", "optB88-vdW single point on a slab in our DFT code, with a search for lower electronic states, 2 runs (102 to 108 atoms): 53 to 74 s each on 16 vCPUs (AMD EPYC).", "RPBE single point on a slab in our DFT code, with a search for lower electronic states, 2 runs (102 to 108 atoms): 51 to 79 s each on 16 vCPUs (AMD EPYC, Intel Xeon).", "rev-vdW-DF2 force constants of an adsorbate by finite differences in our DFT code (108 atoms): 1,917 s on 16 vCPUs (Intel Xeon)."]}